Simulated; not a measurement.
{"material": "Cu₆Sn₅ with Ni on 5 of 12 Cu sites and Zn on 5 of 10 Sn sites", "family": "alloyed compounds of solder joints and wire bonds", "design": {"compound": "Cu6Sn5", "pad_additive": "Ni", "pad_percent": 40, "solder_additive": "Zn", "solder_percent": 50}, "formula": "Cu7Ni5Sn5Zn5", "started_from": "a measured structure of the plain compound (Larsson et al., Acta Crystallographica B, 1994; Crystallography Open Database 2101211)", "space_group_of_that_start": "C2/c", "method": "r²SCAN, at 0 K, with the cell and atoms relaxed and without spin–orbit coupling", "check_against_measurements": {"summary": "For plain compounds the change of volume passed its check against diffraction, where differences between two missed by 1.6 percentage points (root mean square, 106 crystals), or 2.1 for those of Fe and Co (19). So did an additive's effect on it in alloys without Fe or Co, missing by 0.8 in 10 series. The heat was compared with calorimetry on 52 crystals, and on 11 additions, whose effects it missed by 3.7 kJ for each mole of atoms, against a bar of 2.5, and the energy above rivals is unchecked.", "properties": {"change of volume": {"bar": "missed, with an error in an additive's effect of 1.01 percentage points in alloys with Fe or Co, the only ones that missed, against a bar of 1 and 1.7 for predicting no change", "least_change_taken_as_resolved": "2.2 percentage points"}, "heat of reaction": {"bar": "missed, with an error in a change of 11 kJ for each mole of atoms, against a bar of 8 and 27 for predicting no change", "least_change_taken_as_resolved": "11.1 kJ/mol of atoms"}}}, "warnings": "The compound is in the lowest of the ordered structures that were tried, which isn't always the one that is known, and it may form only when hot or under pressure. Most measured compounds of Cu, Ni, Fe and Co give out more heat than is calculated, so a positive heat needn't mean that one doesn't form. The rivals are the elements and a list of binary compounds, calculated in the same way, with no solid solutions or ternary compounds. Phonons aren't tested.", "volume_change_on_forming_from_the_solid_elements_percent": -1.22, "heat_of_formation_kJ_per_mole_of_atoms": -6.9, "energy_above_its_rivals_kJ_per_mole_of_atoms": 9.8, "rivals_lowest_mixture_by_shares_of_the_atoms": {"Cu": 0.091, "CuZn": 0.455, "NiSn": 0.455}, "largest_move_of_an_atom_on_relaxing_angstrom": 0.15, "largest_strain_of_the_cells_shape_percent": 2.3, "passes_the_test_of_stability": false, "test_of_stability": "On relaxing, no atom moves by over 0.6 Å and the cell's shape strains by at most 12%. The crystal also lies at most 5 kJ for each mole of atoms above its rivals, or, if the compound without additives already lies above its own rivals, at most 5 kJ more than that.", "volume_cubic_angstrom_per_atom": 15.384, "density_g_per_cm3": 8.138, "structure_before_relaxing": {"cell_angstrom": [[6.3051, 0.0, 0.0], [2.4757, 5.7987, 0.0], [1.1992, 0.792, 9.2727]], "symbols": ["Cu", "Cu", "Ni", "Ni", "Cu", "Cu", "Cu", "Ni", "Ni", "Cu", "Cu", "Ni", "Zn", "Zn", "Sn", "Zn", "Zn", "Zn", "Sn", "Sn", "Sn", "Sn"], "fractional_positions": [[0.0, 0.0, 0.0], [-0.0, -0.0, 0.5], [0.1667, 0.8333, 0.25], [0.8333, 0.1667, 0.75], [0.3862, 0.4138, 0.2], [0.6138, 0.5862, 0.8], [0.5862, 0.6138, 0.3], [0.4138, 0.3862, 0.7], [0.811, 0.7972, 0.8917], [0.189, 0.2028, 0.1083], [0.2028, 0.189, 0.6083], [0.7972, 0.811, 0.3917], [0.8057, 0.1943, 0.25], [0.1943, 0.8057, 0.75], [0.2389, 0.5445, 0.4666], [0.7611, 0.4555, 0.5334], [0.4555, 0.7611, 0.0334], [0.5445, 0.2389, 0.9666], [0.9551, 0.6217, 0.1442], [0.0449, 0.3783, 0.8558], [0.3783, 0.0449, 0.3558], [0.6217, 0.9551, 0.6442]]}, "structure_after_relaxing": {"cell_angstrom": [[6.354, 0.1099, 0.0424], [2.5957, 5.829, 0.0198], [1.2849, 0.8158, 9.2179]], "symbols": ["Cu", "Cu", "Ni", "Ni", "Cu", "Cu", "Cu", "Ni", "Ni", "Cu", "Cu", "Ni", "Zn", "Zn", "Sn", "Zn", "Zn", "Zn", "Sn", "Sn", "Sn", "Sn"], "fractional_positions": [[0.00317, 0.00408, -0.00516], [-0.01282, 0.02092, 0.49291], [0.16262, 0.84617, 0.24602], [0.8451, 0.15908, 0.75187], [0.39021, 0.42155, 0.18945], [0.6051, 0.58123, 0.80698], [0.59471, 0.59539, 0.30006], [0.42191, 0.38236, 0.70447], [0.79555, 0.81337, 0.89559], [0.1986, 0.19222, 0.10473], [0.18871, 0.18974, 0.60619], [0.81113, 0.79105, 0.40054], [0.79643, 0.17789, 0.24553], [0.18766, 0.79337, 0.75275], [0.234, 0.55651, 0.47179], [0.75314, 0.45837, 0.54373], [0.45689, 0.77088, 0.03788], [0.55227, 0.22783, 0.95929], [0.94326, 0.64517, 0.14327], [0.05084, 0.38304, 0.85302], [0.38738, 0.04181, 0.34997], [0.63412, 0.948, 0.64911]]}, "additives_sites": "One ordered arrangement, the lowest that the learned potential PET-MAD found on relaxing candidates. It also gave the starting volume.", "run_times": ["search of arrangements with the learned potential PET-MAD (22 atoms): 123 s on 16 vCPUs (AMD EPYC).", "r²SCAN relaxation of the cell, 2 runs (22 atoms): 1,213 to 1,805 s each on 16 vCPUs (AMD EPYC, Intel Xeon).", "r²SCAN bands in the DFT code (22 atoms): 158 s on 16 vCPUs (AMD EPYC)."]}